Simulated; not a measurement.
{"formula": "ZrPtIn5", "space_group": "P4/mmm", "property": "plasma frequency and Fermi velocity", "method": {"name": "r²SCAN", "program": "The DFT code and BoltzTraP2 26.3.1", "known_error": "In our tests on 28 metals, its plasma frequencies missed the measured ones by 13% in the median and were mostly too high, most of all in the magnets Fe and FeSn, at 1.7 and 2.6 times the measured."}, "notes": ["BoltzTraP2 interpolated the bands from 2145 irreducible k-points. The sums over the Fermi surface are at 300 K, without spin–orbit coupling. The plasma frequency is Drude's, unscreened. All electrons are taken to have one mean free path λ, which isn't calculated. Correlations that make electrons heavier are left out."], "values": {"plasma_frequency_eV": 4.89, "rms_fermi_velocity_1e5_m_per_s": 6.97, "resistivity_times_mean_free_path_1e-16_ohm_m2": 15.4, "lowest_plasma_frequency_eV": 3.63, "highest_plasma_frequency_eV": 5.41, "resistivity_times_mean_free_path_along_best_axis_1e-16_ohm_m2": 12.8, "resistivity_times_mean_free_path_along_worst_axis_1e-16_ohm_m2": 25.5}, "structure": {"cell": {"a": 4.638, "c": 7.227}, "sites": [["Zr", "1a", 0, 0, 0], ["Pt", "1b", 0, 0, 0.5], ["In", "1c", 0.5, 0.5, 0], ["In", "4i", 0, 0.5, 0.2896]], "relaxed_in": "r²SCAN", "starting_structure": "a calculated one from the Alexandria database"}, "ground_state": {"method": "r²SCAN", "program": "dft", "energy_above_hull_meV_per_atom": 85, "magnetic_order": "none"}, "notes_on_the_results": {"notes": ["The plasma frequency is 5.41 eV in the ab plane and 3.63 along c, with a root mean square of 4.89. On their own k-mesh, these sums have 0.42 states per eV and atom at the Fermi level.", "The resistivity times λ is 12.8 × 10⁻¹⁶ Ω m² in the ab plane and 25.5 along c, with a harmonic mean of 15.4."]}, "run_times": {"this_property": ["r²SCAN single point with band energies, 2 runs (7 atoms, 294 k-points): 7 s (bands at 60 k-points) and 8 s (bands at 144 k-points) on 4 vCPUs (AMD EPYC).", "r²SCAN single point with band energies, 7 runs (7 atoms, 294 k-points): from 8 s (bands at 320 k-points) to 26 s (bands at 2,145 k-points) on 16 vCPUs (AMD EPYC), summing to 80 s.", "BoltzTraP2, band interpolation and Boltzmann transport, 5 runs (7 atoms, 5 bands): from 6 s (60 irreducible k-points) to 36 s (2,145 irreducible k-points) on 4 vCPUs (AMD EPYC), summing to 65 s.", "Together these used 27 vCPU-minutes."]}}